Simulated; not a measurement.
{"formula": "In2Sn3Cl8", "space_group": "C2/m", "property": "relaxed structure and formation energy", "method": {"name": "r²SCAN+rVV10", "program": "our DFT code"}, "notes": ["A learned potential took the relaxation's first steps, and DFT finished it. No distortion of lower symmetry was looked for, except any that an order of spins or orbitals brings, so the crystal may be unstable against one.", "The values with spin–orbit coupling rest on a further run, with no atom moved. All the others leave it out. In our tests on six compounds, our DFT code and VASP differed by 0.01 eV per atom on average in the coupling's effect on the formation energy.", "The hull is built from a list of measured and predicted phases of these elements, in the same method. Most of those were relaxed by a learned potential and then loosely by DFT, which in a few left the potential's cell as it was.", "A label such as Sn1 counts that element's sites, in the structure's order.", "The formation energy is relative to fcc In, grey Sn and Cl₂ molecules.", "Our list of phases has no other structure of this formula, so none was compared.", "The gap of a halide in r²SCAN+rVV10 is typically 25 to 35% too narrow, by our tests."], "caution": "Some of these results are doubtful; see the notes after them.", "structure": {"cell": {"a": 15.146, "b": 7.486, "c": 7.628, "beta": 110.54}, "sites": [["In", "4i", 0.2694, 0, 0.813], ["Sn", "2a", 0, 0, 0], ["Sn", "4h", 0, 0.2343, 0.5], ["Cl", "4i", 0.1349, 0, 0.3623], ["Cl", "4i", 0.3958, 0, 0.5491], ["Cl", "8j", 0.1101, 0.2538, 0.8826]], "relaxed_in": "r²SCAN+rVV10", "before_relaxation": {"source": "a calculated one from the Alexandria database", "space_group": "C2/m", "cell": {"a": 15.611, "b": 8.501, "c": 7.338, "beta": 109.65}, "sites": [["In", "4i", 0.2732, 0, 0.8388], ["Sn", "2a", 0, 0, 0], ["Sn", "4h", 0, 0.2594, 0.5], ["Cl", "4i", 0.1092, 0, 0.4034], ["Cl", "4i", 0.3914, 0, 0.5577], ["Cl", "8j", 0.1108, 0.2326, 0.9009]]}}, "values": {"formation_energy_eV_per_atom": -1.072, "energy_above_hull_meV_per_atom": 108, "cohesive_energy_eV_per_atom": 3.09, "band_gap_eV": 2.31, "gap_is_direct": false, "least_direct_gap_eV": 2.32, "density_g_per_cm3": 3.57, "volume_Å3_per_atom": 31.15, "magnetic_order": "none", "formation_energy_with_spin_orbit_eV_per_atom": -1.062, "band_gap_with_spin_orbit_eV": 2.27, "least_direct_gap_with_spin_orbit_eV": 2.28, "dimensions_of_bonding": 3, "is_polar": false, "nearest_neighbours_Å": {"Sn–Cl": 2.65, "In–Cl": 3.02}, "neighbours": {"In": "6 Cl at 3.02 to 3.33 Å [distorted InCl₆ trigonal prism]", "Sn1": "6 Cl (2 at 2.80 and 4 at 2.87 Å) [SnCl₆ octahedron, angles 83 to 97°]", "Sn2": "6 Cl (2 at 2.65, 2 at 2.81 and 2 at 3.14 Å)", "Cl1": "3 Sn (1 at 2.80 and 2 at 3.14 Å) and 1 In at 3.33 Å", "Cl2": "2 Sn at 2.65 Å (97° apart) and 1 In at 3.23 Å", "Cl3": "2 Sn at 2.81 and 2.87 Å and 2 In at 3.02 and 3.26 Å"}, "shortest_distances_of_other_pairs_Å": {"Sn–Sn": 3.51}, "lowest_mixture_of_other_formulas": [{"formula": "InCl3", "space_group": "C2/m", "share_of_atoms": 0.615, "formation_energy_eV_per_atom": -1.461, "structure_is_by_analogy": true}, {"formula": "SnCl2", "space_group": "Pnma", "share_of_atoms": 0.231, "formation_energy_eV_per_atom": -1.218, "structure_is_from": "the Materials Project"}, {"formula": "Sn", "share_of_atoms": 0.154}], "energy_above_that_mixture_meV_per_atom": 108}, "notes_on_the_results": {"notes": ["The crystal's relaxation moved far from the starting structure.", "Through its 6 Cl, In shares edges with 2 In and 3 Sn, and corners with 7 Sn. Through its 6 Cl, Sn1 shares edges with 2 In and 4 Sn, and corners with 6 In. Through its 6 Cl, Sn2 shares edges with 2 In and 4 Sn, and corners with 4 In.", "No moments survive from a start with parallel spins.", "The band gap is indirect, from a point near k = (0, 0.29, 0) to Γ. At their nearest, the two edges' k-points lie 0.24 Å⁻¹ apart. The least direct gap lies at Γ. Here k is in the reciprocal axes of the conventional cell."], "on_the_method": {"known_error": "On compounds with a large volume per atom in our tests, it missed measured formation enthalpies by 0.06 eV per atom and volumes by 1.7% on average. Its competing phases and elements may have used any of our builds. Put on one zero, their energies agreed within 0.13 meV per atom in nine of ten, but about one magnetic run in fifty ended in another state."}}, "run_times": {"relaxation_and_ground_state": ["The learned potential PET-MAD, first guess at the structure, which DFT may not use (13 atoms): 14 s on 4 vCPUs (AMD EPYC).", "Our DFT code, r²SCAN+rVV10 single point, 2 runs (13 atoms): 11 s (16 k-points) and 26 s (24 k-points, spin-polarised) on 4 vCPUs (Intel Xeon).", "Our DFT code, r²SCAN+rVV10 relaxation, 3 runs (13 atoms): from 5 s (3×3×3 k-mesh, 2 steps) to 20 s (24 k-points, 12 steps) on 16 vCPUs (Intel Xeon), summing to 32 s.", "Our DFT code, r²SCAN+rVV10 single point with band energies (13 atoms, 3×3×3 k-mesh, bands at 79 k-points): 7 s on 16 vCPUs (Intel Xeon).", "Our DFT code, r²SCAN+rVV10 single point with band energies (13 atoms, 3×3×3 k-mesh, bands at 13 k-points): 18 s on 4 vCPUs (Intel Xeon).", "Our DFT code, r²SCAN+rVV10+SOC single point with band energies (13 atoms, 16 k-points, bands at 11 k-points): 15 s on 16 vCPUs (Intel Xeon).", "Together these used 19 vCPU-minutes."]}}